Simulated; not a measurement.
{"formula": "PdAu5Bi4", "space_group": "I4", "property": "relaxed structure and formation energy", "method": {"name": "r²SCAN", "program": "dft", "known_error": "On compounds other than oxides and halides in our tests, it missed measured formation enthalpies by 0.06 eV per atom and volumes by 1.6% on average. Its competing phases and elements may have used any of our builds. Put on one zero, their energies agreed within 0.13 meV per atom in nine of ten, but about one magnetic run in fifty ended in another state."}, "notes": ["A learned potential took the relaxation's first steps, and DFT finished it. No distortion of lower symmetry was looked for, except any that an order of spins or orbitals brings, so the crystal may be unstable against one.", "The values with spin–orbit coupling rest on a further run, with no atom moved. All the others leave it out. In our tests on four compounds of Pb, formation energies lay 0.12 eV per atom below measured enthalpies on average without the coupling, and 0.03 below with it.", "The hull is built from a list of measured and predicted phases of these elements, in the same method. Most of those were relaxed by a learned potential and then loosely by DFT, which in a few left the potential's cell as it was.", "In our tests the cohesive energies of 22 transition metals missed by 0.4 eV per atom on average, and a compound carries its elements' errors in proportion.", "Without spin–orbit coupling, which lowers free atoms of Tl, Pb, Bi and Po, the cohesive energy is too high.", "The states at the Fermi level are averaged over about 0.1 eV.", "A label such as Au1 counts that element's sites, in the structure's order.", "The formation energy is relative to fcc Pd (ferromagnetic in r²SCAN, unlike the real metal; the moments lower that metal by about 10 meV per Pd atom), fcc Au and rhombohedral Bi.", "Our list of phases has no other structure of this formula, so none was compared."], "structure": {"cell": {"a": 8.721, "c": 6.026}, "sites": [["Pd", "2a", 0, 0, 0], ["Au", "2a", 0, 0, 0.4736], ["Au", "8c", 0.0778, 0.7472, 0.7314], ["Bi", "8c", 0.0583, 0.7079, 0.2215]], "relaxed_in": "r²SCAN", "before_relaxation": {"source": "a calculated one from the Alexandria database", "space_group": "I4", "cell": {"a": 8.801, "c": 6.083}, "sites": [["Pd", "2a", 0, 0, 0], ["Au", "2a", 0, 0, 0.4744], ["Au", "8c", 0.0788, 0.7473, 0.7333], ["Bi", "8c", 0.0581, 0.709, 0.2222]]}}, "values": {"formation_energy_eV_per_atom": -0.03, "energy_above_hull_meV_per_atom": 47, "cohesive_energy_eV_per_atom": 3.06, "band_gap_eV": 0.0, "states_at_fermi_level_per_eV_per_atom": 0.43, "unenhanced_sommerfeld_coefficient_mJ_per_K2_per_mol_of_atoms": 1.01, "density_g_per_cm3": 13.97, "volume_Å3_per_atom": 22.91, "magnetic_order": "none", "formation_energy_with_spin_orbit_eV_per_atom": 0.02, "band_gap_with_spin_orbit_eV": 0.0, "states_at_fermi_level_with_spin_orbit_per_eV_per_atom": 0.46, "dimensions_of_bonding": 3, "is_polar": true, "nearest_neighbours_Å": {"Au–Au": 2.78, "Pd–Au": 2.82, "Au–Bi": 2.9}, "neighbours": {"Pd": "6 Au (4 at 2.82, 1 at 2.85 and 1 at 3.17 Å) and 4 Bi at 2.92 Å", "Au1": "4 Au at 2.78 Å, 2 Pd at 2.85 and 3.17 Å and 4 Bi at 3.01 Å", "Au2": "3 Au (1 at 2.78 and 2 at 3.26 Å), 1 Pd at 2.82 Å and 5 Bi at 2.90 to 3.20 Å", "Bi": "6 Au at 2.90 to 3.20 Å and 1 Pd at 2.92 Å"}, "shortest_distances_of_other_pairs_Å": {"Bi–Bi": 3.67}, "lowest_mixture_of_other_formulas": [{"formula": "AuBi", "space_group": "P6_3/mmc", "share_of_atoms": 0.4, "formation_energy_eV_per_atom": -0.012, "structure_is_from": "Alexandria"}, {"formula": "PdAuBi2", "space_group": "P-3m1", "share_of_atoms": 0.4, "formation_energy_eV_per_atom": -0.18, "structure_is_from": "OQMD"}, {"formula": "Au", "share_of_atoms": 0.2}], "energy_above_that_mixture_meV_per_atom": 47}, "notes_on_the_results": {"notes": ["No lower state came from starting with parallel spins."]}, "run_times": {"relaxation_and_ground_state": ["The learned potential PET-MAD, first guess at the structure, which DFT may not use (10 atoms): 10 s on 4 vCPUs (AMD EPYC).", "r²SCAN single point, 5 runs (10 atoms): from 14 s (45 k-points, spin-polarised) to 35 s (384 k-points) on 4 vCPUs, summing to 1.9 min.", "r²SCAN relaxation, 2 runs (10 atoms): 18 s (180 k-points, 6 steps) and 26 s (384 k-points, 5 steps) on 16 vCPUs (AMD EPYC).", "r²SCAN single point with band energies (10 atoms, 256 k-points, bands at 191 k-points): 25 s on 16 vCPUs (AMD EPYC).", "r²SCAN single point with density of states (10 atoms, 5×5×5 k-mesh, 10×10×10 k-mesh for the density of states): 18 s on 16 vCPUs (AMD EPYC).", "r²SCAN+SOC single point with density of states (10 atoms, 5×5×5 k-mesh, 10×10×10 k-mesh for the density of states): 50 s on 16 vCPUs (AMD EPYC).", "Together these used 45 vCPU-minutes."]}}